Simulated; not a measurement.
{"material": "TaB on 6H-SiC(000-1)", "family": "contacts to silicon carbide", "design": {"semiconductor": "6H-SiC", "face": "(000-1)", "contact": "TaB"}, "name": "TaB on 6H-SiC(000-1)", "semiconductor": "6H-SiC", "semiconductor_face": "(000-1)", "contact": "TaB", "contact_structure": "relaxed from COD 2310099", "contact_space_group": "Cmcm", "spin": "none, so any magnetic order is left out", "terminating_element": null, "segregated_element": null, "method": "Periodic cells of alternating semiconductor and contact, each with two interfaces and its own orientation of the contact, which takes the strain. The learned potential PET-MAD chose each cell's endings and arrangement. Our DFT code then relaxed all but the semiconductor's middle in r²SCAN (PAW, 480 eV). A barrier joins r²SCAN's Fermi level to the bulk's HSE06 band edges through the electrostatic potential in that middle, with spin–orbit coupling in the valence edge. It is the named face's, and the interface energy is the mean of that face's and the opposite one's. The interface energy is against the bulk semiconductor and the strained contact, whose strain energy is the learned potential's, at the chemical potentials given, which are in the middle of any range that is left free, and against the pure element for any added atoms. That with no reservoir has each cell at the potentials that favour it least, of those that the two crystals allow. A relaxation has settled once its forces are under 0.12 eV/Å and the next step promises under 0.03 eV, or once they are under 0.35 eV/Å and two steps have gained under 0.03 eV.", "check_against_measurements": {"summary": "This method failed its comparison with measurements on such contacts. Against 8 published barriers of cleanly laid or reacted contacts on bare 6H-SiC, it was 0.39 eV off (root mean square), and 0.18 eV too high on average. Seven more, on oxygen-covered 3C-SiC, were 0.71 eV too low. Over all 15, the difference between two contacts was 0.51 eV off, which is worse than the 0.41 eV of predicting none, and had the right sign in only 12 of 23 pairs that differ by 0.2 eV or more. Most compounds, and interface energies, are unchecked. The calculated gaps are 0.11 to 0.14 eV under the measured ones in Hara's thesis (Kyoto University). So these values are this method's, and aren't known to be a real contact's.", "properties": {}}, "notes": ["on this polar face the barrier is rough, as the potential's slope in the semiconductor's middle is followed in a straight line to the face", "every interface is clean and at 0 K; the search lets the outer 3 to 4 Å of each crystal mix, which for a reactive metal can take up most or all of the contact, as that may be only 11 Å thick", "the search is short and can miss the lowest arrangement, and the barriers have no image lowering or band bending", "the k-mesh is shifted to leave out the zone's centre, so states at a band's very edge aren't sampled; a negative barrier means that the Fermi level lies in the band, and its size is rough", "VASP supplied the band edges' small steps from the k-mesh to the true extrema, and the spin–orbit shift", "the search could add or remove outer atoms, so the element that meets the contact needn't be the one that usually ends this face"], "electron_barrier_eV": 1.19, "hole_barrier_eV": 1.72, "hse06_band_gap_eV": 2.91, "interface_energy_J_per_m2": 2.8, "interface_energy_with_no_reservoir_J_per_m2": 3.41, "values_are": "means over the cells", "cells_without_a_result": 0, "barrier_standard_error_eV": 0.24, "barrier_standard_error_is": "from these cells' scatter", "chemical_potentials_against_the_elements_eV": {"Si": -0.36, "C": -0.36, "Ta": -0.88, "B": -0.88}, "cells": [{"contact_face": "(021)", "contact_strains_percent": [-0.7, -6.1], "area_angstrom2": 65.6, "formula": "C59B40Si64Ta48", "electron_barrier_eV": 0.95, "hole_barrier_eV": 1.96, "interface_energy_J_per_m2": 2.39, "rough_electron_barrier_at_the_opposite_face_eV": 1.19, "k_mesh": [4, 4, 1], "largest_force_eV_per_angstrom": 0.08, "relaxation_settled": true, "thickest_mixed_layer_angstrom": 0.0, "contact_atoms": 88, "contact_atoms_over_3.6_angstrom_from_the_semiconductors": 62, "structure_from_the_learned_potential": {"lattice_angstrom": [[6.153, 0.0, 0.0], [0.0, 10.658, 0.0], [-3.079, -5.073, 35.186]], "species": ["Ta", "Ta", "Ta", "Ta", "Ta", "Ta", "Ta", "Ta", "B", "B", "B", "B", "B", "B", "B", "B", "Ta", "Ta", "Ta", "Ta", "Ta", "Ta", "Ta", "Ta", "C", "C", "C", "Si", "Si", "Si", "Si", "Si", "Si", "Si", "Si", "C", "C", "C", "C", "C", "C", "C", "C", "Si", "Si", "Si", "Si", "Si", "Si", "Si", "Si", "C", "C", "C", "C", "C", "C", "C", "C", "Si", "Si", "Si", "Si", "Si", "Si", "Si", "Si", "C", "C", "C", "C", "C", "C", "C", "C", "Si", "Si", "Si", "Si", "Si", "Si", "Si", "Si", "C", "C", "C", "C", "C", "C", "C", "C", "Si", "Si", "Si", "Si", "Si", "Si", "Si", "Si", "C", "C", "C", "C", "C", "C", "C", "C", "Si", "Si", "Si", "Si", "Si", "Si", "Si", "Si", "C", "C", "C", "C", "C", "C", "C", "C", "Si", "Si", "Si", "Si", "Si", "Si", "Si", "Si", "C", "C", "C", "C", "C", "C", "C", "C", "Si", "Si", "Si", "Si", "Si", "Si", "Si", "Si", "Ta", "Ta", "Ta", "Ta", "Ta", "Ta", "Ta", "Ta", "B", "B", "B", "B", "B", "B", "B", "B", "Ta", "Ta", "Ta", "Ta", "Ta", "Ta", "Ta", "Ta", "B", "B", "B", "B", "B", "B", "B", "B", "Ta", "Ta", "Ta", "Ta", "Ta", "Ta", "Ta", "Ta", "B", "B", "B", "B", "B", "B", "B", "B", "Ta", "Ta", "Ta", "Ta", "Ta", "Ta", "Ta", "Ta", "B", "B", "B", "B", "B", "B", "B", "B"], "cartesian_positions_angstrom": [[1.547, 5.986, -13.189], [4.62, 5.986, -13.189], [3.083, 0.628, -13.174], [0.006, 0.629, -13.163], [4.62, 3.011, -12.949], [1.548, 3.011, -12.949], [3.083, 8.335, -12.885], [0.006, 8.332, -12.882], [0.008, 4.568, -12.157], [3.084, 4.541, -12.13], [4.618, 9.848, -12.074], [1.548, 9.848, -12.074], [4.598, 0.941, -11.476], [1.57, 0.94, -11.476], [3.084, 6.359, -11.514], [0.008, 6.322, -11.505], [0.006, 2.426, -10.615], [3.083, 2.498, -10.592], [4.625, 4.937, -10.41], [1.547, 4.936, -10.407], [1.539, 7.72, -10.355], [4.624, 7.719, -10.355], [0.007, 10.194, -10.341], [3.083, 10.197, -10.333], [4.618, 1.06, -9.808], [1.546, 1.059, -9.808], [0.01, 4.041, -9.368], [3.075, 8.826, -7.972], [-0.001, 8.828, -7.97], [1.539, 0.949, -7.918], [4.619, 0.95, -7.918], [3.076, 3.588, -7.935], [1.513, 6.18, -7.91], [4.634, 6.179, -7.91], [0.002, 3.616, -7.657], [3.078, 10.662, -7.364], [0.001, 10.662, -7.36], [4.61, 7.982, -7.301], [1.54, 7.982, -7.3], [3.074, 5.338, -7.228], [4.598, 2.676, -7.203], [1.556, 2.675, -7.2], [-0.002, 5.393, -7.097], [6.154, 5.36, -5.274], [1.541, 7.987, -5.376], [0.002, -0.007, -5.395], [1.554, 2.667, -5.324], [3.077, 5.333, -5.341], [4.614, 7.986, -5.376], [3.078, 10.65, -5.396], [4.601, 2.667, -5.325], [4.601, 6.233, -4.698], [6.154, 8.882, -4.755], [4.615, 0.874, -4.748], [6.154, 3.55, -4.705], [1.552, 6.234, -4.698], [3.078, 8.885, -4.756], [1.54, 0.874, -4.747], [3.078, 3.558, -4.698], [4.615, 6.217, -2.831], [6.153, 8.882, -2.831], [4.615, 0.888, -2.831], [6.153, 3.553, -2.831], [1.538, 6.217, -2.831], [3.077, 8.882, -2.831], [1.538, 0.888, -2.831], [3.077, 3.553, -2.831], [3.077, 7.105, -2.204], [4.615, 9.77, -2.204], [3.077, 1.776, -2.204], [4.615, 4.441, -2.204], [6.153, 7.105, -2.204], [1.538, 9.77, -2.204], [6.153, 1.776, -2.204], [1.538, 4.441, -2.204], [3.077, 7.105, -0.317], [4.615, 9.77, -0.317], [3.077, 1.776, -0.317], [4.615, 4.441, -0.317], [6.153, 7.105, -0.317], [1.538, 9.77, -0.317], [6.153, 1.776, -0.317], [1.538, 4.441, -0.317], [6.153, 5.329, 0.307], [1.538, 7.993, 0.307], [0.0, 0.0, 0.307], [1.538, 2.664, 0.307], [3.077, 5.329, 0.307], [4.615, 7.993, 0.307], [3.077, 10.658, 0.307], [4.615, 2.664, 0.307], [6.153, 5.329, 2.2], [1.538, 7.993, 2.2], [0.0, 0.0, 2.2], [1.538, 2.664, 2.2], [3.077, 5.329, 2.2], [4.615, 7.993, 2.2], [3.077, 10.658, 2.2], [4.615, 2.664, 2.2], [3.077, 7.105, 2.831], [4.615, 9.77, 2.831], [3.077, 1.776, 2.831], [4.615, 4.441, 2.831], [6.153, 7.105, 2.831], [1.538, 9.77, 2.831], [6.153, 1.776, 2.831], [1.538, 4.441, 2.831], [3.076, 7.108, 4.74], [4.614, 9.752, 4.732], [3.076, 1.769, 4.69], [4.616, 4.452, 4.699], [6.153, 7.109, 4.739], [1.538, 9.752, 4.732], [6.153, 1.772, 4.692], [1.537, 4.452, 4.699], [4.616, 6.219, 5.384], [6.153, 8.876, 5.414], [4.616, 0.88, 5.313], [6.153, 3.557, 5.301], [1.537, 6.219, 5.384], [3.076, 8.875, 5.415], [1.538, 0.88, 5.313], [3.077, 3.555, 5.287], [3.076, 3.543, 7.133], [0.0, 3.545, 7.157], [4.616, 0.887, 7.17], [1.537, 0.887, 7.171], [4.614, 6.215, 7.282], [1.538, 6.215, 7.282], [-0.001, 8.88, 7.338], [3.076, 8.88, 7.342], [1.533, 2.664, 7.735], [4.622, 2.665, 7.734], [3.077, 5.282, 7.852], [0.0, 5.286, 7.86], [3.076, 0.043, 7.857], [-0.0, 0.046, 7.859], [1.536, 7.978, 7.991], [4.614, 7.978, 7.991], [1.717, 2.629, 9.571], [4.452, 2.628, 9.571], [3.08, 4.962, 9.686], [0.003, 5.034, 9.695], [3.082, 0.508, 9.697], [0.005, 0.455, 9.7], [1.531, 7.969, 9.912], [4.621, 7.969, 9.912], [3.076, 9.41, 11.604], [-0.0, 9.403, 11.61], [4.626, 4.126, 11.619], [1.531, 4.126, 11.619], [3.08, 6.599, 11.738], [0.004, 6.613, 11.742], [1.532, 1.234, 11.748], [4.629, 1.234, 11.748], [3.079, 2.715, 12.748], [0.003, 2.715, 12.753], [4.614, 8.048, 12.81], [1.543, 8.048, 12.81], [4.616, 9.809, 13.332], [1.542, 9.809, 13.332], [3.08, 4.489, 13.354], [0.003, 4.488, 13.366], [3.079, 0.679, 14.187], [0.003, 0.677, 14.189], [4.618, 6.008, 14.202], [1.543, 6.008, 14.202], [4.617, 3.052, 14.45], [1.542, 3.052, 14.45], [0.002, 8.387, 14.465], [3.079, 8.387, 14.467], [3.08, 4.586, 15.297], [0.003, 4.586, 15.297], [4.617, 9.926, 15.298], [1.541, 9.926, 15.298], [3.08, 6.333, 15.955], [0.004, 6.333, 15.955], [4.618, 1.007, 15.95], [1.542, 1.006, 15.95], [3.08, 2.529, 16.82], [0.003, 2.529, 16.821], [4.618, 7.856, 16.825], [1.542, 7.856, 16.825], [3.08, 10.238, 17.034], [0.003, 10.238, 17.034], [4.618, 4.904, 17.038], [1.542, 4.904, 17.038], [3.08, 6.425, 17.899], [0.003, 6.425, 17.899], [4.618, 1.103, 17.897], [1.542, 1.103, 17.897], [3.08, 8.177, 18.565], [0.004, 8.177, 18.565], [4.618, 2.855, 18.562], [1.542, 2.855, 18.562], [3.08, 4.371, 19.436], [0.003, 4.37, 19.436], [4.619, 9.707, 19.412], [1.542, 9.707, 19.412], [3.081, 1.43, 19.635], [0.004, 1.43, 19.634], [4.619, 6.746, 19.638], [1.542, 6.746, 19.638], [3.08, 8.274, 20.489], [0.004, 8.273, 20.488], [4.618, 2.947, 20.527], [1.542, 2.947, 20.527], [3.081, 10.03, 21.153], [0.004, 10.03, 21.154], [4.618, 4.68, 21.182], [1.543, 4.68, 21.182]]}, "structure_relaxed_in_r2scan": {"lattice_angstrom": [[6.153, 0.0, 0.0], [0.0, 10.658, 0.0], [-3.077, -5.061, 35.22]], "species": ["Ta", "Ta", "Ta", "Ta", "Ta", "Ta", "Ta", "Ta", "B", "B", "B", "B", "B", "B", "B", "B", "Ta", "Ta", "Ta", "Ta", "Ta", "Ta", "Ta", "Ta", "C", "C", "C", "Si", "Si", "Si", "Si", "Si", "Si", "Si", "Si", "C", "C", "C", "C", "C", "C", "C", "C", "Si", "Si", "Si", "Si", "Si", "Si", "Si", "Si", "C", "C", "C", "C", "C", "C", "C", "C", "Si", "Si", "Si", "Si", "Si", "Si", "Si", "Si", "C", "C", "C", "C", "C", "C", "C", "C", "Si", "Si", "Si", "Si", "Si", "Si", "Si", "Si", "C", "C", "C", "C", "C", "C", "C", "C", "Si", "Si", "Si", "Si", "Si", "Si", "Si", "Si", "C", "C", "C", "C", "C", "C", "C", "C", "Si", "Si", "Si", "Si", "Si", "Si", "Si", "Si", "C", "C", "C", "C", "C", "C", "C", "C", "Si", "Si", "Si", "Si", "Si", "Si", "Si", "Si", "C", "C", "C", "C", "C", "C", "C", "C", "Si", "Si", "Si", "Si", "Si", "Si", "Si", "Si", "Ta", "Ta", "Ta", "Ta", "Ta", "Ta", "Ta", "Ta", "B", "B", "B", "B", "B", "B", "B", "B", "Ta", "Ta", "Ta", "Ta", "Ta", "Ta", "Ta", "Ta", "B", "B", "B", "B", "B", "B", "B", "B", "Ta", "Ta", "Ta", "Ta", "Ta", "Ta", "Ta", "Ta", "B", "B", "B", "B", "B", "B", "B", "B", "Ta", "Ta", "Ta", "Ta", "Ta", "Ta", "Ta", "Ta", "B", "B", "B", "B", "B", "B", "B", "B"], "cartesian_positions_angstrom": [[1.542, 5.965, -13.224], [4.612, 5.965, -13.224], [3.077, 0.616, -13.202], [0.0, 0.621, -13.177], [4.608, 3.018, -12.991], [1.546, 3.018, -12.99], [3.077, 8.339, -12.926], [0.0, 8.336, -12.924], [0.0, 4.572, -12.164], [3.077, 4.56, -12.15], [4.608, 9.836, -12.082], [1.546, 9.836, -12.082], [4.589, 0.93, -11.493], [1.566, 0.93, -11.493], [3.077, 6.364, -11.563], [0.001, 6.314, -11.541], [0.001, 2.434, -10.652], [3.077, 2.514, -10.638], [4.612, 4.957, -10.432], [1.542, 4.956, -10.432], [1.527, 7.717, -10.45], [4.628, 7.717, -10.45], [0.0, 10.181, -10.373], [3.077, 10.192, -10.359], [4.618, 1.084, -9.815], [1.536, 1.084, -9.815], [0.0, 4.045, -9.388], [3.077, 8.832, -7.976], [0.0, 8.822, -7.974], [1.532, 0.945, -7.925], [4.622, 0.944, -7.926], [3.077, 3.568, -7.937], [1.516, 6.18, -7.913], [4.64, 6.18, -7.913], [0.0, 3.616, -7.669], [3.077, 10.666, -7.358], [0.001, 10.653, -7.35], [4.61, 7.978, -7.277], [1.544, 7.978, -7.277], [3.078, 5.327, -7.237], [4.607, 2.669, -7.208], [1.548, 2.669, -7.208], [0.001, 5.388, -7.102], [6.154, 5.363, -5.282], [1.541, 7.984, -5.37], [0.001, -0.015, -5.394], [1.55, 2.663, -5.335], [3.076, 5.328, -5.347], [4.612, 7.982, -5.37], [3.076, 10.644, -5.396], [4.604, 2.66, -5.335], [4.601, 6.226, -4.692], [6.153, 8.878, -4.742], [4.615, 0.871, -4.742], [6.153, 3.554, -4.703], [1.553, 6.229, -4.692], [3.078, 8.882, -4.742], [1.54, 0.874, -4.742], [3.078, 3.553, -4.702], [4.615, 6.217, -2.831], [6.153, 8.882, -2.831], [4.615, 0.888, -2.831], [6.153, 3.553, -2.831], [1.538, 6.217, -2.831], [3.077, 8.882, -2.831], [1.538, 0.888, -2.831], [3.077, 3.553, -2.831], [3.077, 7.105, -2.204], [4.615, 9.77, -2.204], [3.077, 1.776, -2.204], [4.615, 4.441, -2.204], [6.153, 7.105, -2.204], [1.538, 9.77, -2.204], [6.153, 1.776, -2.204], [1.538, 4.441, -2.204], [3.077, 7.105, -0.317], [4.615, 9.77, -0.317], [3.077, 1.776, -0.317], [4.615, 4.441, -0.317], [6.153, 7.105, -0.317], [1.538, 9.77, -0.317], [6.153, 1.776, -0.317], [1.538, 4.441, -0.317], [6.153, 5.329, 0.307], [1.538, 7.993, 0.307], [0.0, 0.0, 0.307], [1.538, 2.664, 0.307], [3.077, 5.329, 0.307], [4.615, 7.993, 0.307], [3.077, 10.658, 0.307], [4.615, 2.664, 0.307], [6.153, 5.329, 2.2], [1.538, 7.993, 2.2], [0.0, 0.0, 2.2], [1.538, 2.664, 2.2], [3.077, 5.329, 2.2], [4.615, 7.993, 2.2], [3.077, 10.658, 2.2], [4.615, 2.664, 2.2], [3.077, 7.105, 2.831], [4.615, 9.77, 2.831], [3.077, 1.776, 2.831], [4.615, 4.441, 2.831], [6.153, 7.105, 2.831], [1.538, 9.77, 2.831], [6.153, 1.776, 2.831], [1.538, 4.441, 2.831], [3.076, 7.109, 4.748], [4.616, 9.753, 4.737], [3.076, 1.772, 4.694], [4.616, 4.455, 4.704], [6.154, 7.108, 4.748], [1.538, 9.75, 4.738], [6.154, 1.771, 4.694], [1.538, 4.452, 4.704], [4.614, 6.219, 5.385], [6.152, 8.876, 5.412], [4.615, 0.882, 5.306], [6.152, 3.554, 5.294], [1.539, 6.215, 5.385], [3.078, 8.877, 5.411], [1.539, 0.878, 5.306], [3.078, 3.556, 5.293], [3.076, 3.55, 7.147], [0.001, 3.547, 7.15], [4.615, 0.887, 7.168], [1.538, 0.886, 7.168], [4.615, 6.223, 7.299], [1.538, 6.221, 7.299], [0.0, 8.88, 7.356], [3.076, 8.879, 7.354], [1.541, 2.661, 7.73], [4.613, 2.662, 7.73], [3.077, 5.282, 7.861], [-0.001, 5.282, 7.862], [3.077, 0.049, 7.854], [-0.0, 0.05, 7.856], [1.538, 7.978, 7.994], [4.615, 7.98, 7.994], [1.542, 2.589, 9.585], [4.612, 2.59, 9.584], [3.077, 4.934, 9.698], [0.0, 4.938, 9.7], [3.077, 0.542, 9.691], [0.0, 0.557, 9.692], [1.538, 7.997, 9.952], [4.614, 7.997, 9.952], [3.077, 9.446, 11.58], [-0.0, 9.444, 11.582], [4.615, 4.102, 11.618], [1.538, 4.102, 11.618], [3.076, 6.582, 11.73], [-0.0, 6.584, 11.729], [1.538, 1.241, 11.726], [4.615, 1.241, 11.726], [3.077, 2.722, 12.747], [0.0, 2.72, 12.748], [4.615, 8.054, 12.727], [1.538, 8.054, 12.727], [4.615, 9.808, 13.294], [1.538, 9.808, 13.294], [3.077, 4.473, 13.34], [0.0, 4.474, 13.338], [3.077, 0.686, 14.158], [-0.0, 0.686, 14.155], [4.616, 6.017, 14.166], [1.537, 6.017, 14.166], [4.615, 3.071, 14.432], [1.538, 3.071, 14.432], [-0.0, 8.403, 14.402], [3.077, 8.403, 14.4], [3.077, 4.603, 15.289], [0.0, 4.602, 15.291], [4.615, 9.937, 15.279], [1.538, 9.937, 15.279], [3.077, 6.339, 15.924], [-0.0, 6.337, 15.923], [4.615, 1.012, 15.914], [1.538, 1.012, 15.914], [3.077, 2.536, 16.796], [-0.0, 2.533, 16.797], [4.615, 7.862, 16.802], [1.538, 7.862, 16.802], [3.077, 10.247, 17.008], [-0.0, 10.248, 17.009], [4.616, 4.921, 17.02], [1.538, 4.921, 17.02], [3.077, 6.438, 17.892], [-0.0, 6.439, 17.894], [4.614, 1.115, 17.891], [1.54, 1.115, 17.891], [3.077, 8.185, 18.535], [-0.0, 8.186, 18.532], [4.614, 2.863, 18.529], [1.539, 2.863, 18.529], [3.077, 4.376, 19.432], [0.0, 4.377, 19.429], [4.616, 9.71, 19.398], [1.538, 9.71, 19.398], [3.077, 1.444, 19.62], [0.0, 1.444, 19.618], [4.615, 6.76, 19.626], [1.538, 6.76, 19.626], [3.077, 8.285, 20.484], [-0.0, 8.28, 20.484], [4.616, 2.956, 20.536], [1.538, 2.956, 20.536], [3.077, 10.028, 21.126], [-0.0, 10.031, 21.124], [4.613, 4.682, 21.171], [1.54, 4.682, 21.171]]}}, {"contact_face": "(111)", "contact_strains_percent": [-1.1, -5.3], "area_angstrom2": 57.4, "formula": "C63B35Si63Ta36", "electron_barrier_eV": 1.43, "hole_barrier_eV": 1.48, "interface_energy_J_per_m2": 3.22, "rough_electron_barrier_at_the_opposite_face_eV": 0.8, "k_mesh": [6, 4, 1], "largest_force_eV_per_angstrom": 0.101, "relaxation_settled": true, "thickest_mixed_layer_angstrom": 0.0, "contact_atoms": 71, "contact_atoms_over_3.6_angstrom_from_the_semiconductors": 48, "structure_from_the_learned_potential": {"lattice_angstrom": [[4.615, 2.664, 0.0], [-7.692, 7.993, 0.0], [1.634, 0.179, 36.404]], "species": ["B", "B", "B", "Ta", "Ta", "Ta", "Ta", "Ta", "Ta", "B", "B", "B", "B", "B", "Ta", "Ta", "B", "Ta", "Ta", "Ta", "B", "B", "Ta", "B", "Si", "Si", "Si", "Si", "Si", "Si", "Si", "C", "C", "C", "C", "C", "C", "C", "Si", "Si", "Si", "Si", "Si", "Si", "Si", "C", "C", "C", "C", "C", "C", "C", "Si", "Si", "Si", "Si", "Si", "Si", "Si", "C", "C", "C", "C", "C", "C", "C", "Si", "Si", "Si", "Si", "Si", "Si", "Si", "C", "C", "C", "C", "C", "C", "C", "Si", "Si", "Si", "Si", "Si", "Si", "Si", "C", "C", "C", "C", "C", "C", "C", "Si", "Si", "Si", "Si", "Si", "Si", "Si", "C", "C", "C", "C", "C", "C", "C", "Si", "Si", "Si", "Si", "Si", "Si", "Si", "C", "C", "C", "C", "C", "C", "C", "Si", "Si", "Si", "Si", "Si", "Si", "Si", "C", "C", "C", "C", "C", "C", "C", "Si", "Si", "Si", "Si", "Si", "Si", "Si", "C", "C", "C", "C", "C", "C", "C", "B", "B", "Ta", "Ta", "Ta", "Ta", "Ta", "Ta", "B", "B", "B", "B", "B", "B", "Ta", "Ta", "Ta", "Ta", "Ta", "Ta", "B", "B", "B", "B", "B", "B", "Ta", "Ta", "Ta", "Ta", "Ta", "Ta", "B", "B", "B", "B", "B", "B", "Ta", "Ta", "Ta", "Ta", "Ta", "Ta", "B", "B", "B"], "cartesian_positions_angstrom": [[-0.625, 4.417, -15.446], [3.471, 2.634, -15.436], [-4.737, 6.199, -15.406], [-2.432, 5.92, -15.265], [1.67, 4.137, -15.269], [-6.54, 7.685, -15.222], [0.225, 6.608, -14.811], [-0.281, 2.15, -14.802], [-3.88, 8.366, -14.788], [-2.079, 3.662, -14.644], [-1.576, 8.097, -14.619], [2.01, 1.872, -14.612], [-2.831, 4.779, -13.229], [1.286, 2.991, -13.192], [3.556, 2.711, -13.075], [-0.514, 4.491, -13.042], [-2.328, 9.213, -13.045], [-4.652, 6.301, -12.964], [-1.944, 6.911, -12.619], [-2.47, 2.563, -12.635], [0.342, 6.681, -12.49], [-0.17, 2.171, -12.473], [-6.056, 8.761, -12.469], [-3.743, 8.404, -12.45], [0.042, 7.081, -10.446], [-0.077, 1.814, -10.431], [-1.507, 4.403, -10.438], [-6.16, 7.042, -10.428], [-4.576, 9.786, -10.413], [-3.159, 7.161, -10.36], [1.499, 4.408, -10.301], [1.523, 0.884, -9.884], [-1.557, 6.23, -9.865], [-4.623, 6.188, -9.77], [-3.065, 3.558, -9.738], [3.068, 3.54, -9.72], [-3.079, 8.905, -9.716], [-0.013, 3.533, -9.681], [-6.155, 8.883, -7.923], [-1.543, 6.226, -7.909], [-4.617, 6.21, -7.87], [-3.07, 3.558, -7.856], [3.077, 3.552, -7.841], [-3.071, 8.895, -7.846], [-0.008, 3.545, -7.826], [-4.622, 7.996, -7.276], [-3.07, 5.34, -7.26], [-0.008, 5.34, -7.26], [-1.536, 7.99, -7.256], [1.542, 2.65, -7.25], [0.015, 0.012, -7.25], [-1.546, 2.662, -7.222], [-4.62, 7.996, -5.36], [-3.072, 5.335, -5.353], [-1.536, 7.989, -5.352], [-1.541, 2.665, -5.336], [-0.003, 5.335, -5.353], [0.008, 0.005, -5.349], [1.543, 2.657, -5.348], [1.541, 0.887, -4.718], [-4.615, 6.219, -4.73], [-3.077, 8.881, -4.732], [-3.08, 3.557, -4.722], [-1.537, 6.218, -4.72], [3.079, 3.55, -4.72], [0.004, 3.555, -4.725], [1.538, 0.888, -2.831], [-4.615, 6.217, -2.831], [-3.077, 8.882, -2.831], [-3.077, 3.553, -2.831], [-1.538, 6.217, -2.831], [3.077, 3.553, -2.831], [0.0, 3.553, -2.831], [0.0, 1.776, -2.204], [-6.153, 7.105, -2.204], [-4.615, 9.77, -2.204], [0.0, 7.105, -2.204], [-3.077, 7.105, -2.204], [1.538, 4.441, -2.204], [-1.538, 4.441, -2.204], [0.0, 1.776, -0.317], [-6.153, 7.105, -0.317], [-4.615, 9.77, -0.317], [0.0, 7.105, -0.317], [-3.077, 7.105, -0.317], [1.538, 4.441, -0.317], [-1.538, 4.441, -0.317], [-4.615, 7.993, 0.307], [-3.077, 5.329, 0.307], [-1.538, 7.993, 0.307], [-1.538, 2.664, 0.307], [0.0, 5.329, 0.307], [0.0, 0.0, 0.307], [1.538, 2.664, 0.307], [-4.615, 7.993, 2.2], [-3.077, 5.329, 2.2], [-1.538, 7.993, 2.2], [-1.538, 2.664, 2.2], [0.0, 5.329, 2.2], [0.0, 0.0, 2.2], [1.538, 2.664, 2.2], [0.0, 1.776, 2.831], [-6.153, 7.105, 2.831], [-4.615, 9.77, 2.831], [0.0, 7.105, 2.831], [-3.077, 7.105, 2.831], [1.538, 4.441, 2.831], [-1.538, 4.441, 2.831], [-0.002, 1.775, 4.724], [-6.152, 7.104, 4.719], [-4.619, 9.769, 4.719], [0.003, 7.105, 4.718], [-3.076, 7.106, 4.719], [1.538, 4.435, 4.723], [-1.537, 4.437, 4.718], [1.534, 0.885, 5.348], [-4.612, 6.216, 5.347], [-3.08, 8.888, 5.341], [-3.074, 3.546, 5.343], [-1.535, 6.213, 5.337], [3.078, 3.549, 5.358], [-0.002, 3.551, 5.358], [-3.074, 3.548, 7.23], [-1.539, 6.208, 7.222], [-3.086, 8.887, 7.227], [-6.152, 8.877, 7.237], [3.074, 3.541, 7.252], [0.002, 3.551, 7.252], [-4.613, 6.215, 7.243], [-1.559, 7.988, 7.815], [-3.066, 5.311, 7.845], [-4.613, 8.003, 7.855], [1.535, 2.648, 7.862], [0.008, 5.337, 7.868], [-1.542, 2.655, 7.873], [0.004, 0.003, 7.895], [-1.568, 7.976, 9.694], [-3.054, 5.338, 9.751], [-1.518, 2.622, 9.766], [-4.62, 7.965, 9.757], [1.522, 2.644, 9.762], [-0.012, 5.356, 9.772], [0.046, 0.051, 9.808], [-4.637, 6.186, 10.218], [0.024, 3.568, 10.343], [-1.551, 6.235, 10.383], [3.022, 3.53, 10.411], [-3.082, 8.889, 10.418], [-3.04, 3.535, 10.466], [-6.089, 8.893, 10.47], [-2.676, 8.573, 12.028], [-3.151, 4.09, 12.058], [3.306, 2.047, 12.157], [-4.871, 5.632, 12.254], [-0.749, 3.79, 12.317], [1.929, 4.5, 12.516], [-6.341, 8.117, 12.677], [-2.183, 6.266, 12.7], [-4.052, 7.78, 12.909], [0.067, 6.029, 12.955], [-0.494, 1.557, 13.028], [-4.786, 8.896, 14.256], [-0.671, 7.112, 14.299], [-1.202, 2.644, 14.304], [-2.472, 8.623, 14.428], [1.108, 2.391, 14.436], [-2.966, 4.162, 14.447], [-4.417, 6.627, 14.93], [-0.313, 4.841, 14.929], [3.762, 3.046, 14.932], [1.969, 4.567, 15.09], [-6.23, 8.127, 15.104], [-2.119, 6.356, 15.113], [0.735, 1.235, 16.488], [-2.844, 7.46, 16.502], [1.254, 5.677, 16.505], [-4.651, 8.958, 16.678], [-0.541, 7.186, 16.684], [-1.063, 2.738, 16.68], [1.599, 3.414, 17.151], [-6.601, 6.97, 17.16], [-2.498, 5.196, 17.154], [3.903, 3.145, 17.339], [-4.297, 6.703, 17.34], [-0.197, 4.923, 17.335], [-1.433, 1.576, 18.726], [-5.02, 7.798, 18.742], [-0.918, 6.024, 18.73], [0.869, 1.305, 18.909], [-2.72, 7.527, 18.922], [1.384, 5.749, 18.906], [-0.57, 3.76, 19.377], [-4.161, 9.972, 19.388], [-4.668, 5.54, 19.389], [1.731, 3.489, 19.553], [-6.471, 7.043, 19.574], [-2.368, 5.27, 19.555]]}, "structure_relaxed_in_r2scan": {"lattice_angstrom": [[4.615, 2.664, 0.0], [-7.692, 7.993, 0.0], [1.661, 0.228, 36.419]], "species": ["B", "B", "B", "Ta", "Ta", "Ta", "Ta", "Ta", "Ta", "B", "B", "B", "B", "B", "Ta", "Ta", "B", "Ta", "Ta", "Ta", "B", "B", "Ta", "B", "Si", "Si", "Si", "Si", "Si", "Si", "Si", "C", "C", "C", "C", "C", "C", "C", "Si", "Si", "Si", "Si", "Si", "Si", "Si", "C", "C", "C", "C", "C", "C", "C", "Si", "Si", "Si", "Si", "Si", "Si", "Si", "C", "C", "C", "C", "C", "C", "C", "Si", "Si", "Si", "Si", "Si", "Si", "Si", "C", "C", "C", "C", "C", "C", "C", "Si", "Si", "Si", "Si", "Si", "Si", "Si", "C", "C", "C", "C", "C", "C", "C", "Si", "Si", "Si", "Si", "Si", "Si", "Si", "C", "C", "C", "C", "C", "C", "C", "Si", "Si", "Si", "Si", "Si", "Si", "Si", "C", "C", "C", "C", "C", "C", "C", "Si", "Si", "Si", "Si", "Si", "Si", "Si", "C", "C", "C", "C", "C", "C", "C", "Si", "Si", "Si", "Si", "Si", "Si", "Si", "C", "C", "C", "C", "C", "C", "C", "B", "B", "Ta", "Ta", "Ta", "Ta", "Ta", "Ta", "B", "B", "B", "B", "B", "B", "Ta", "Ta", "Ta", "Ta", "Ta", "Ta", "B", "B", "B", "B", "B", "B", "Ta", "Ta", "Ta", "Ta", "Ta", "Ta", "B", "B", "B", "B", "B", "B", "Ta", "Ta", "Ta", "Ta", "Ta", "Ta", "B", "B", "B"], "cartesian_positions_angstrom": [[-0.636, 4.369, -15.434], [3.465, 2.581, -15.431], [-4.746, 6.149, -15.416], [-2.43, 5.877, -15.261], [1.667, 4.085, -15.263], [-6.538, 7.643, -15.231], [0.231, 6.553, -14.816], [-0.271, 2.099, -14.79], [-3.877, 8.313, -14.778], [-2.072, 3.617, -14.662], [-1.566, 8.049, -14.64], [2.022, 1.827, -14.614], [-2.848, 4.749, -13.201], [1.288, 2.956, -13.151], [3.571, 2.648, -13.066], [-0.516, 4.44, -13.02], [-2.322, 9.16, -13.048], [-4.648, 6.244, -13.034], [-1.929, 6.868, -12.627], [-2.462, 2.507, -12.666], [0.334, 6.64, -12.482], [-0.171, 2.131, -12.464], [-6.044, 8.724, -12.457], [-3.708, 8.313, -12.442], [0.03, 7.087, -10.446], [-0.091, 1.831, -10.435], [-1.515, 4.412, -10.456], [-6.162, 7.062, -10.41], [-4.562, 9.836, -10.407], [-3.164, 7.197, -10.372], [1.494, 4.43, -10.33], [1.53, 0.908, -9.888], [-1.57, 6.242, -9.857], [-4.626, 6.208, -9.775], [-3.076, 3.577, -9.735], [3.069, 3.574, -9.697], [-3.083, 8.926, -9.708], [-0.015, 3.545, -9.686], [-6.159, 8.894, -7.915], [-1.549, 6.233, -7.906], [-4.617, 6.22, -7.874], [-3.073, 3.569, -7.863], [3.078, 3.563, -7.837], [-3.074, 8.907, -7.846], [-0.009, 3.554, -7.839], [-4.624, 8.005, -7.274], [-3.075, 5.35, -7.253], [-0.01, 5.347, -7.258], [-1.538, 8.0, -7.256], [1.54, 2.66, -7.246], [0.013, 0.019, -7.239], [-1.549, 2.674, -7.219], [-4.622, 8.0, -5.36], [-3.074, 5.34, -5.353], [-1.536, 7.995, -5.354], [-1.544, 2.67, -5.339], [-0.006, 5.34, -5.354], [0.008, 0.011, -5.346], [1.539, 2.662, -5.349], [1.541, 0.892, -4.716], [-4.616, 6.224, -4.728], [-3.078, 8.884, -4.731], [-3.081, 3.562, -4.721], [-1.54, 6.223, -4.719], [3.077, 3.555, -4.719], [0.001, 3.559, -4.724], [1.538, 0.888, -2.831], [-4.615, 6.217, -2.831], [-3.077, 8.882, -2.831], [-3.077, 3.553, -2.831], [-1.538, 6.217, -2.831], [3.077, 3.553, -2.831], [0.0, 3.553, -2.831], [0.0, 1.776, -2.204], [-6.153, 7.105, -2.204], [-4.615, 9.77, -2.204], [0.0, 7.105, -2.204], [-3.077, 7.105, -2.204], [1.538, 4.441, -2.204], [-1.538, 4.441, -2.204], [0.0, 1.776, -0.317], [-6.153, 7.105, -0.317], [-4.615, 9.77, -0.317], [0.0, 7.105, -0.317], [-3.077, 7.105, -0.317], [1.538, 4.441, -0.317], [-1.538, 4.441, -0.317], [-4.615, 7.993, 0.307], [-3.077, 5.329, 0.307], [-1.538, 7.993, 0.307], [-1.538, 2.664, 0.307], [0.0, 5.329, 0.307], [0.0, 0.0, 0.307], [1.538, 2.664, 0.307], [-4.615, 7.993, 2.2], [-3.077, 5.329, 2.2], [-1.538, 7.993, 2.2], [-1.538, 2.664, 2.2], [0.0, 5.329, 2.2], [0.0, 0.0, 2.2], [1.538, 2.664, 2.2], [0.0, 1.776, 2.831], [-6.153, 7.105, 2.831], [-4.615, 9.77, 2.831], [0.0, 7.105, 2.831], [-3.077, 7.105, 2.831], [1.538, 4.441, 2.831], [-1.538, 4.441, 2.831], [-0.004, 1.776, 4.725], [-6.155, 7.106, 4.719], [-4.621, 9.77, 4.722], [0.0, 7.106, 4.719], [-3.078, 7.108, 4.72], [1.536, 4.439, 4.724], [-1.539, 4.439, 4.719], [1.531, 0.886, 5.348], [-4.615, 6.22, 5.341], [-3.083, 8.891, 5.341], [-3.076, 3.548, 5.342], [-1.538, 6.215, 5.334], [3.074, 3.551, 5.358], [-0.004, 3.552, 5.355], [-3.081, 3.553, 7.23], [-1.545, 6.213, 7.22], [-3.089, 8.89, 7.229], [-6.157, 8.879, 7.239], [3.07, 3.545, 7.254], [-0.001, 3.555, 7.251], [-4.617, 6.218, 7.234], [-1.562, 7.994, 7.811], [-3.073, 5.316, 7.836], [-4.615, 8.004, 7.851], [1.531, 2.651, 7.862], [0.002, 5.341, 7.862], [-1.547, 2.659, 7.877], [-0.005, 0.006, 7.902], [-1.572, 7.982, 9.69], [-3.067, 5.342, 9.743], [-1.532, 2.634, 9.77], [-4.623, 7.964, 9.751], [1.524, 2.643, 9.758], [-0.029, 5.363, 9.764], [0.04, 0.048, 9.824], [-4.645, 6.188, 10.229], [0.03, 3.57, 10.347], [-1.568, 6.241, 10.367], [3.008, 3.54, 10.438], [-3.084, 8.884, 10.426], [-3.054, 3.549, 10.449], [-6.097, 8.883, 10.466], [-2.67, 8.565, 12.033], [-3.124, 4.108, 12.046], [3.321, 2.045, 12.179], [-4.869, 5.636, 12.265], [-0.754, 3.78, 12.313], [1.939, 4.492, 12.497], [-6.343, 8.143, 12.671], [-2.183, 6.264, 12.687], [-4.035, 7.776, 12.916], [0.092, 6.025, 12.956], [-0.484, 1.56, 13.035], [-4.786, 8.891, 14.267], [-0.668, 7.101, 14.306], [-1.204, 2.632, 14.303], [-2.463, 8.619, 14.442], [1.118, 2.396, 14.441], [-2.966, 4.158, 14.471], [-4.414, 6.621, 14.941], [-0.304, 4.838, 14.935], [3.772, 3.045, 14.932], [1.979, 4.568, 15.099], [-6.215, 8.132, 15.11], [-2.104, 6.354, 15.114], [0.743, 1.223, 16.5], [-2.835, 7.456, 16.514], [1.262, 5.668, 16.523], [-4.637, 8.959, 16.691], [-0.53, 7.18, 16.698], [-1.051, 2.73, 16.688], [1.61, 3.405, 17.151], [-6.592, 6.965, 17.168], [-2.486, 5.19, 17.162], [3.922, 3.143, 17.345], [-4.278, 6.704, 17.344], [-0.179, 4.92, 17.337], [-1.421, 1.569, 18.741], [-5.008, 7.794, 18.753], [-0.907, 6.019, 18.748], [0.886, 1.306, 18.921], [-2.701, 7.528, 18.938], [1.402, 5.749, 18.924], [-0.548, 3.759, 19.385], [-4.145, 9.969, 19.399], [-4.65, 5.534, 19.402], [1.757, 3.488, 19.559], [-6.446, 7.047, 19.581], [-2.341, 5.271, 19.562]]}}], "notes_on_the_results": {"notes": ["the search could add or remove atoms at the chemical potentials given, as if from a reservoir, and the interface energy includes what that gained; had the two crystals been their only source, with pure elements left over, the same cells would give 3.41 J/m², or less if those elements reacted in turn"]}, "run_times": ["structure search with the learned potential PET-MAD, 4 runs (197 to 253 atoms): 1,226 to 1,456 s each on 16 vCPUs (AMD EPYC, Intel Xeon).", "r²SCAN relaxation in our DFT code, 2 runs (197 to 211 atoms): 307 to 503 s each on 16 vCPUs (Intel Xeon).", "r²SCAN single point in our DFT code (211 atoms): 873 s on 16 vCPUs (Intel Xeon).", "r²SCAN single point in our DFT code (197 atoms): 222 s on 16 vCPUs (Intel Xeon)."]}